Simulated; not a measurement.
{"subject": "4H-SiC with Te on 0.781% of the C sites (3.8×10²⁰ cm⁻³)", "series": ["Dopants on 0.781% of the C sites of 4H-SiC (3.8×10²⁰ cm⁻³)", "Te on C in 4H-SiC"], "host": {"name": "4H-SiC", "space_group": "P6_3mc", "conventional_vectors_ang": {"a": [1.539, -2.665, 0.0], "b": [-3.078, 0.0, 0.0], "c": [0.0, 0.0, -10.077]}, "about": "Its lattice was relaxed beforehand in our DFT code, with r²SCAN.", "conduction_edge_at": "M", "valence_edge_at": "Γ"}, "cell": {"about": "One neutral dopant in a periodic cell with the undoped lattice, so the dopants form an ordered array, all of them substitutional, with no pairs, clusters or compensating defects. It doesn't show whether so much can be dissolved, or how much of it would be active in a real sample. In particular, one neutral dopant can't form a negative DX centre by taking another's electron.", "formula": "Si128C127Te", "nearest_dopants_apart_ang": 12.3, "vectors_ang": [[12.311, 0.0, 0.0], [-6.156, 10.662, 0.0], [0.0, 0.0, 20.154]]}, "structure": {"method": "r²SCAN in VASP 6.6.1 (our patched build), on a k-mesh of 3×3×3, through Γ, with our own optimiser. PBEsol first relaxed 12 starts with no symmetry in a cell of 72 atoms: the dopant on each of the 2 distinct sites, and on the best one or two, with its neighbours moved out or in, with a bond broken in either of two ways, and shaken. r²SCAN then relaxed the lowest few there, each with the symmetry that it nearly had, and the best once more with no symmetry and a bond stretched. The lowest, and up to three others that might be lower at this concentration, were then relaxed in this cell. A form with less symmetry is taken only if it's lower by about 0.03 eV. In r²SCAN, a dopant whose valence differs from the replaced atom's began with a moment, and unless one is given lost it, or was lower without it. A hybrid's own relaxation, which wasn't run, might trap a carrier that this leaves free.", "known_error": "The search can miss a lower form for a dopant with two or more spare electrons. ", "site": "C 2b, beside 4 Si (hexagonal)", "point_group": "m", "keeps_the_site's_symmetry": false, "dopant's_move_ang": 0.16, "bonds_ang": ["Si 2.344", "Si 2.344", "Si 2.353", "Si 2.494"], "the_replaced_atom's_bonds_ang": ["Si 1.883", "Si 1.883", "Si 1.883", "Si 1.895"], "atoms_near_the_dopant_ang": ["Te 0.000 0.000 0.000", "Si -2.000 0.997 0.707", "Si -0.136 -2.231 0.707", "Si -0.132 -0.076 -2.348", "Si 2.034 1.175 0.838", "C 3.025 -0.111 -0.094", "C 1.416 2.675 -0.094", "C 1.412 0.815 2.564", "C 1.446 0.835 -2.672", "C -1.708 2.649 -0.061", "C 1.440 -2.804 -0.061", "C -1.711 0.838 2.527", "C -0.130 -1.901 2.527", "C -1.706 0.837 -2.662", "C -0.129 -1.896 -2.662", "C -3.280 -0.075 -0.062", "C -1.705 -2.803 -0.062", "Si -0.120 3.491 0.571", "Si 2.964 -1.850 0.571", "Si 1.420 -0.964 3.113", "Si -0.125 1.711 3.113", "Si 2.965 -0.075 -1.968", "Si 1.418 2.605 -1.968", "Si -1.679 -0.969 3.105", "Si -1.676 2.604 -1.971", "Si 1.417 -2.753 -1.971", "Si -3.221 -1.860 0.576", "Si -3.221 -0.069 -1.967", "Si -1.671 -2.755 -1.967"], "other_forms": [{"energy_over_it_eV": 0.2, "site": "C 2b, beside 4 Si (hexagonal)", "point_group": "3m", "keeps_the_site's_symmetry": true, "dopant's_move_ang": 0.05, "bonds_ang": ["Si 2.361", "Si 2.375", "Si 2.375", "Si 2.375"]}, {"energy_over_it_eV": 0.18, "site": "C 2a, beside 4 Si (quasi-cubic)", "point_group": "m", "keeps_the_site's_symmetry": false, "dopant's_move_ang": 0.16, "bonds_ang": ["Si 2.352", "Si 2.352", "Si 2.362", "Si 2.505"]}], "notes": ["Another site or form lies close, and the other methods might prefer it."]}, "lattice_strain": {"method": "r²SCAN in VASP 6.6.1 (our patched build): the doped cell's stress, less the undoped cell's and corrected for the plane waves' cutoff and the forces left on its atoms, over the host's stiffness. This is the strain that would free the cell, to first order, averaged over the dopant's orientations. It includes the free carriers' own effect. The bands below are at the undoped lattice, and the gap's further change is the undoped host's under this strain, in r²SCAN.", "known_error": "Against measured lattices, for 17 dopants in Si, Ge, diamond, GaAs, GaSb and two oxides, the median error in the strain over the dopants' density was 0.25 Å³, or 9%, with every sign right, which passed our check. In those oxides, Nb's in SrTiO₃ was 1% too large, and Sn's in In₂O₃ 37% too small. It has no layered host.", "mean_linear_strain_percent": 0.275, "by_axis_percent": {"across c": 0.274, "along c": 0.276}, "linear_strain_over_the_dopants'_density_ang3": 7.26, "gap's_further_change_eV": -0.004}, "bands": {"method": "Each method is a self-consistent run in VASP 6.6.1 (our patched build) on the structure above, with a Gaussian smearing of 0.08 eV and no spin–orbit coupling. Our own script unfolds its orbitals by projecting them on the host's Bloch states. A doped cell's band edge is where most of the weight of the host's edge state has gone, so the dopant's own states may lie in the gap beyond it. Where the dopant splits degenerate states, an edge or valley is the mean of those that fold onto one k-point of the cell. Changes are from the same cell with no dopant, and an edge's own shift is against the mean potential at the cores of the host's atoms beyond the dopant's neighbours. A share on an atom is that of the weight within all the atoms' spheres. Carriers count as free where over half of their orbital (or 35%, if that gives a whole number of them) lies on the host's few states nearest the edge, or nearly all on its nearest dozen, and the edge itself holds some. Two filled orbitals that share one such state evenly count as one. The plane waves reach 430 eV, with the PAW files C_GW, Si_GW and Te_GW. Levels are from the doped cell's valence edge, and their ranges are over the k-points that were run. The dopant's own are the states with over a quarter of their weight on it, within the energies that were looked at. For these levels, an edge that isn't well defined is taken as the undoped cell's, aligned by the potential at the cores, or, in a cell with no free carriers or partly filled band, as its lowest empty level, if that is higher.", "known_error": "Which of a dopant's carriers are bound, and its own levels, weren't checked against measurements, and one dopant in a cell can't be a mixture of charge states. Mo on 6.25% of In₂O₃'s In sites has no free electrons here in HSE06, though measured Mo-doped films have 2 to 5×10²⁰ cm⁻³. In our tests on F in ZnO and Al in Si, a cutoff of 620 eV with finer grids moved the meta-GGAs' change of gap, Fermi level and mass by at most 1%. For Al in 54 atoms of Si, a finer k-mesh moved HSE06's by 3%, 1% and under 1%. The array's shape matters. For 147 dopants in two shapes of cell, scaled to one concentration, r²SCAN's change of gap differed by a median of 0.012 eV (28% of it), and for one in ten by over 0.04 eV, or more than its own size.", "r²SCAN, a meta-GGA": {"k_mesh": "3×3×3, through Γ", "spin": "It was run without spin.", "outcome": "It gives no free carriers.", "undoped_gap_eV": 2.605, "gap_change_eV": -0.048, "conduction_edge": {"shift_eV": -0.025, "weight_kept_percent": 81, "on_the_dopant_percent": 1.5, "split_between": [{"shift_eV": -0.806, "weight_percent": 9}, {"shift_eV": -0.064, "weight_percent": 18}, {"shift_eV": -0.015, "weight_percent": 63}]}, "valence_edge": {"shift_eV": 0.023, "weight_kept_percent": 95, "on_the_dopant_percent": 7.6, "split_between": [{"shift_eV": -0.082, "weight_percent": 27}, {"shift_eV": 0.048, "weight_percent": 41}, {"shift_eV": 0.251, "weight_percent": 16}]}, "gap_between_the_cell's_filled_and_empty_bands_at_the_k_points_run_eV": 0.357, "impurity_bands_in_the_gap": [{"mean_eV": 0.05, "range_eV": [-0.09, 0.23], "filled_percent": 100, "on_the_dopant_percent": 18, "on_its_neighbours_percent": 4, "can_hold_electrons": 2}, {"mean_eV": 2.03, "range_eV": [1.78, 2.16], "filled_percent": 100, "on_the_dopant_percent": 5, "on_its_neighbours_percent": 24, "can_hold_electrons": 2}], "energies_looked_at_eV": [-1.2, 5.6], "notes": ["The cell's own gap is narrower than that between these edges, since other states lie between them."]}, "TASK, a meta-GGA made for band gaps": {"k_mesh": "3×3×3, through Γ", "spin": "It was run without spin.", "outcome": "It gives no free carriers.", "undoped_gap_eV": 2.955, "conduction_edge": {"shift_eV": -0.021, "weight_kept_percent": 83, "on_the_dopant_percent": 1.4, "split_between": [{"shift_eV": -0.976, "weight_percent": 8}, {"shift_eV": -0.021, "weight_percent": 83}]}, "valence_edge": {"note": "It isn't well defined, since the dopant spreads its weight over levels that lie well apart.", "split_between": [{"shift_eV": -0.085, "weight_percent": 28}, {"shift_eV": 0.053, "weight_percent": 41}, {"shift_eV": 0.273, "weight_percent": 16}]}, "gap_between_the_cell's_filled_and_empty_bands_at_the_k_points_run_eV": 0.545, "impurity_bands_in_the_gap": [{"mean_eV": 0.09, "range_eV": [-0.05, 0.27], "filled_percent": 100, "on_the_dopant_percent": 18, "on_its_neighbours_percent": 4, "can_hold_electrons": 2}, {"mean_eV": 2.22, "range_eV": [1.98, 2.35], "filled_percent": 100, "on_the_dopant_percent": 5, "on_its_neighbours_percent": 24, "can_hold_electrons": 2}], "energies_looked_at_eV": [-1.1, 6.3]}, "LAK, a meta-GGA made for gaps and bonding": {"k_mesh": "3×3×3, through Γ", "spin": "It was run without spin.", "outcome": "It gives no free carriers.", "undoped_gap_eV": 3.008, "conduction_edge": {"shift_eV": -0.036, "weight_kept_percent": 80, "on_the_dopant_percent": 1.7, "split_between": [{"shift_eV": -1.01, "weight_percent": 7}, {"shift_eV": -0.098, "weight_percent": 18}, {"shift_eV": -0.018, "weight_percent": 62}, {"shift_eV": 0.158, "weight_percent": 8}]}, "valence_edge": {"note": "It isn't well defined, since the dopant spreads its weight over levels that lie well apart.", "split_between": [{"shift_eV": -0.144, "weight_percent": 7}, {"shift_eV": -0.08, "weight_percent": 29}, {"shift_eV": 0.058, "weight_percent": 40}, {"shift_eV": 0.306, "weight_percent": 14}]}, "gap_between_the_cell's_filled_and_empty_bands_at_the_k_points_run_eV": 0.564, "impurity_bands_in_the_gap": [{"mean_eV": 0.12, "range_eV": [-0.04, 0.31], "filled_percent": 100, "on_the_dopant_percent": 20, "on_its_neighbours_percent": 5, "can_hold_electrons": 2}, {"mean_eV": 2.23, "range_eV": [2.0, 2.35], "filled_percent": 100, "on_the_dopant_percent": 6, "on_its_neighbours_percent": 25, "can_hold_electrons": 2}], "energies_looked_at_eV": [-1.1, 6.0]}, "no_result": {"HSE06": "It wasn't run in this cell."}, "agreement": "The methods agree on the number of free carriers."}, "run_times": ["PBEsol relaxation of a doped cell in VASP, 12 runs (72 atoms): 146 to 602 s each on 8 vCPUs (AMD EPYC, Intel Xeon).", "r²SCAN relaxation of a doped cell in VASP, 9 runs (72 to 256 atoms): 354 to 18,142 s each on 32 vCPUs (AMD EPYC).", "r²SCAN bands of the doped cell in VASP (256 atoms): 4,871 s on 32 vCPUs (AMD EPYC).", "r²SCAN bands of the undoped cell in VASP (256 atoms): 2,647 s on 32 vCPUs (AMD EPYC).", "TASK bands of the doped cell in VASP (256 atoms): 2,678 s on 32 vCPUs (AMD EPYC).", "TASK bands of the undoped cell in VASP (256 atoms): 3,720 s on 32 vCPUs (Intel Xeon).", "LAK bands of the doped cell in VASP (256 atoms): 2,701 s on 32 vCPUs (AMD EPYC).", "LAK bands of the undoped cell in VASP (256 atoms): 2,339 s on 32 vCPUs (Intel Xeon).", "r²SCAN stress of the doped cell in VASP (256 atoms): 3,707 s on 32 vCPUs (Intel Xeon).", "r²SCAN stress of the undoped cell in VASP (256 atoms): 3,316 s on 32 vCPUs (AMD EPYC)."]}